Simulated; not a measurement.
{"material": "amorphous Si₂₀S₈₀", "family": "infrared chalcogenide glasses", "design": {"base": "S", "second": "Si", "second_percent": 20, "third": null, "third_percent": 0, "fourth": null, "fourth_percent": 0}, "nominal_atomic_percent": {"S": 80.0, "Si": 20.0}, "method": "One cell of this glass, which learned potentials quenched from the melt and DFT then relaxed. One cell's values scatter about the glass's. The melts were cooled under a load, which was chosen to bring six trial glasses near their measured densities. So fast a quench leaves more disorder than a real glass has, and the composition may really crystallise or unmix. VASP then calculated the cells in r²SCAN+rVV10 at one k-point, without spin. A cell counts as relaxed if no force is over 0.15 eV/Å. A learned potential proposes how the ions follow a strain or a field, and directions in which it slides are pinned. That can leave one cell's modulus a fifth too high. The moduli are Voigt's averages, an upper bound. Neighbours are counted within 0.4 Å of the sum of their covalent radii but not across four-membered rings, and their means are over the atoms. The mean bond length averages each kind of bond's median. The formation energy is from the elements' crystals and molecules, whose runs had their own cutoff and k-meshes, with no correction. The electrons' responses are plain r²SCAN's. The spectrum is of independent electrons on a finer mesh, with the empty bands raised by HSE06's shift. Tauc's line is fitted where α is 100,000 to 400,000 per cm. The index is at 1550 nm, from that spectrum alone. The index leaves out the defects' absorption, below the Tauc gap or under 0.25 eV in r²SCAN. A nearly gapless cell's index can be a fifth from the others'.", "check_against_measurements": {"summary": "Against measurements on chalcogenide films and glasses, this method's mean error, and its root-mean-square error in a change, were: density 3% low and 4% (32 cases, and 1 with no value); Young's modulus 14% low and 20% (32 cases); index 7% high and 11% (18 cases); dielectric constant κ 4% high and 24% (8 cases, and 2 with no value); Tauc gap 22% low and 29% (27 cases). Over amorphous materials of all sorts, they were 1% high and 2% for 50 bond lengths, and 1% high and 13% for 53 coordination numbers. Between like materials the Tauc gap did no better than predicting no change. There were too few cases to judge dielectric constant κ. No formation energy or thermal conductivity was compared.", "properties": {"density": {"bar": "met", "least_change_taken_as_resolved": "10%"}, "Young's modulus": {"bar": "missed, with an error in a change of 20%, against a bar of 13% and 44% for predicting no change", "least_change_taken_as_resolved": "22%"}, "refractive index": {"bar": "missed, with an error in a change of 11%, against a bar of 3.5% and 22% for predicting no change", "least_change_taken_as_resolved": "13%"}, "mean bond length": {"bar": "missed, with an error in a change of 2.7% among films, against a bar of 2% and 22% for predicting no change", "least_change_taken_as_resolved": "4%"}, "mean coordination number": {"bar": "missed, with an error in a change of 13% (15% among films), against a bar of 10% and 69% for predicting no change", "least_change_taken_as_resolved": "17%"}}, "failed": {"Tauc gap, between like materials": "an error in a change of 29%, against a bar of 9% and 24% for predicting no change"}}, "atoms_in_the_cell": {"S": 80, "Si": 20}, "density_g_per_cm3": 1.863, "youngs_modulus_gpa": 5.589, "mean_coordination": 2.4, "mean_bond_length_angstrom": 2.114, "formation_energy_ev_per_atom": -0.333, "bulk_modulus_gpa": 5.769, "shear_modulus_gpa": 2.088, "failures": [], "structure_from_the_learned_potential": {"cubic_cell_side_angstrom": 14.077, "positions_angstrom": {"S": [[10.945, 8.857, 12.461], [9.576, 13.426, 8.451], [9.453, 10.299, 0.817], [4.38, 11.873, 2.707], [11.581, 9.623, 3.451], [2.149, 7.266, 3.192], [14.052, 6.136, 10.13], [3.466, 4.476, 4.823], [13.987, 1.369, 5.395], [7.861, 1.572, 3.698], [4.674, 8.145, 9.896], [4.555, 9.885, 3.101], [13.621, 1.465, 13.793], [2.298, 12.222, 13.38], [13.62, 9.283, 6.0], [8.947, 11.858, 11.833], [13.936, 3.006, 8.396], [6.442, 9.395, 7.298], [5.624, 3.427, 7.202], [6.11, 11.77, 9.529], [3.367, 5.021, 1.23], [11.115, 12.12, 8.877], [10.352, 0.845, 12.933], [0.65, 0.04, 2.529], [3.228, 8.528, 0.133], [7.958, 2.624, 10.878], [11.326, 4.987, 4.303], [6.709, 5.966, 1.68], [1.499, 2.795, 11.337], [0.093, 3.645, 2.744], [6.162, 12.205, 1.707], [0.209, 5.783, 6.606], [0.324, 8.284, 13.117], [9.935, 9.524, 4.907], [10.413, 13.404, 5.348], [12.907, 0.593, 10.45], [3.495, 0.206, 8.083], [4.679, 1.13, 10.998], [5.497, 4.538, 5.542], [12.32, 12.3, 12.909], [12.143, 3.937, 11.269], [4.35, 12.361, 13.081], [12.623, 12.777, 7.639], [6.25, 7.326, 6.949], [0.446, 6.448, 0.026], [7.519, 8.769, 12.156], [3.377, 1.003, 4.594], [0.799, 7.848, 9.254], [10.515, 7.89, 10.658], [2.959, 8.095, 6.613], [12.922, 8.406, 4.314], [6.707, 9.757, 3.512], [8.219, 2.124, 5.692], [5.555, 4.343, 12.207], [1.505, 13.294, 11.808], [11.087, 6.587, 1.61], [10.822, 3.733, 9.685], [7.663, 6.055, 9.854], [9.965, 6.16, 3.253], [11.278, 4.649, 0.844], [8.942, 12.729, 6.619], [3.207, 10.849, 8.513], [6.409, 1.123, 13.729], [7.191, 11.709, 3.458], [12.015, 12.172, 5.766], [11.223, 5.229, 8.281], [2.991, 1.403, 0.046], [11.545, 1.728, 2.783], [3.292, 5.446, 8.476], [8.842, 5.554, 12.842], [5.259, 12.375, 6.172], [12.0, 8.854, 7.389], [8.343, 3.058, 2.412], [6.5, 1.604, 6.645], [9.48, 12.371, 1.05], [5.682, 6.691, 3.351], [6.629, 3.95, 1.591], [1.763, 12.416, 5.558], [2.226, 8.353, 12.386], [10.592, 8.09, 6.143]], "Si": [[4.556, 12.451, 8.211], [9.152, 9.97, 12.781], [10.268, 12.827, 13.202], [1.392, 1.19, 12.731], [2.27, 6.847, 1.097], [13.645, 2.597, 10.45], [13.599, 1.662, 3.325], [12.387, 0.317, 12.501], [12.041, 3.802, 2.651], [3.714, 5.811, 3.186], [8.681, 7.115, 11.389], [4.383, 7.194, 7.965], [4.533, 0.415, 13.014], [6.156, 2.309, 11.953], [3.529, 13.56, 6.041], [5.114, 9.95, 8.913], [7.524, 4.638, 11.434], [1.749, 6.758, 7.7], [13.356, 5.056, 8.375], [1.406, 0.138, 4.512]]}}, "structure_relaxed_by_dft": {"cubic_cell_side_angstrom": 14.071, "positions_angstrom": {"S": [[10.925, 8.75, 12.278], [9.621, 13.468, 8.594], [9.542, 10.184, 0.664], [4.497, 12.004, 2.748], [11.252, 9.674, 3.656], [2.2, 7.358, 3.227], [13.984, 6.165, 10.08], [3.556, 4.54, 4.836], [13.865, 1.391, 5.394], [7.74, 1.537, 3.627], [4.665, 8.223, 9.932], [4.606, 10.033, 3.117], [13.635, 1.337, 13.798], [2.365, 12.166, 13.285], [13.517, 9.309, 5.997], [8.989, 11.799, 11.701], [0.06, 3.045, 8.427], [6.601, 9.444, 7.459], [5.696, 3.503, 7.228], [6.189, 11.87, 9.485], [3.355, 5.062, 1.257], [11.115, 12.097, 8.974], [10.403, 0.764, 12.841], [0.579, 0.003, 2.574], [3.113, 8.573, 0.137], [7.965, 2.572, 10.859], [11.424, 5.057, 4.258], [6.716, 5.982, 1.652], [1.546, 2.792, 11.437], [0.072, 3.61, 2.708], [6.297, 12.32, 1.763], [0.241, 5.816, 6.572], [0.24, 8.178, 13.08], [9.704, 9.38, 5.193], [10.322, 13.404, 5.473], [13.004, 0.595, 10.395], [3.54, 0.281, 8.09], [4.68, 1.075, 11.038], [5.562, 4.666, 5.623], [12.369, 12.214, 12.738], [12.18, 3.903, 11.243], [4.419, 12.297, 13.055], [12.603, 12.676, 7.671], [6.224, 7.437, 6.921], [0.406, 6.402, 0.097], [7.49, 8.758, 11.978], [3.282, 1.067, 4.611], [0.765, 7.872, 9.245], [10.472, 7.788, 10.483], [2.937, 8.2, 6.645], [12.733, 8.468, 4.322], [6.735, 9.851, 3.626], [8.204, 2.075, 5.602], [5.552, 4.295, 12.185], [1.577, 13.272, 11.742], [10.859, 6.592, 1.599], [10.918, 3.568, 9.63], [7.583, 5.968, 9.752], [9.893, 6.096, 3.302], [11.185, 4.671, 0.817], [8.871, 12.786, 6.811], [3.274, 10.916, 8.58], [6.442, 1.118, 13.75], [7.336, 11.754, 3.495], [11.875, 12.093, 5.83], [11.246, 5.058, 8.22], [3.018, 1.3, 0.104], [11.476, 1.748, 2.723], [3.317, 5.529, 8.468], [8.808, 5.569, 12.742], [5.232, 12.426, 6.13], [11.995, 8.786, 7.482], [8.302, 2.998, 2.365], [6.525, 1.653, 6.643], [9.571, 12.249, 0.94], [5.733, 6.723, 3.337], [6.6, 3.973, 1.572], [1.723, 12.47, 5.639], [2.136, 8.317, 12.382], [10.558, 7.945, 6.323]], "Si": [[4.601, 12.514, 8.184], [9.157, 9.904, 12.628], [10.327, 12.733, 13.083], [1.431, 1.124, 12.76], [2.228, 6.878, 1.138], [13.728, 2.6, 10.462], [13.516, 1.648, 3.314], [12.44, 0.25, 12.425], [12.024, 3.821, 2.596], [3.745, 5.875, 3.193], [8.622, 7.076, 11.242], [4.381, 7.309, 7.988], [4.581, 0.362, 13.055], [6.168, 2.271, 11.951], [3.5, 13.622, 6.05], [5.185, 10.025, 8.961], [7.498, 4.592, 11.372], [1.76, 6.811, 7.696], [13.396, 5.035, 8.32], [1.324, 0.166, 4.559]]}}, "run_times": ["melt and quench on a learned NEP in LAMMPS, and an anneal on PET-MAD-S 1.6, 6 runs (100 atoms): 1,210 to 1,469 s each on 4 vCPUs (AMD EPYC).", "r²SCAN+rVV10 relaxation in VASP, 6 runs (100 atoms): 662 to 1,901 s each on 16 vCPUs (AMD EPYC, Intel Xeon).", "r²SCAN response to a field in VASP, 4 runs (100 atoms): 1,457 to 1,960 s each on 16 vCPUs (AMD EPYC).", "r²SCAN+rVV10 force constants in VASP, 4 runs (100 atoms): 503 to 711 s each on 16 vCPUs (AMD EPYC, Intel Xeon).", "r²SCAN+rVV10 elastic constants in VASP, 6 runs (100 atoms): 853 to 2,025 s each on 16 vCPUs (AMD EPYC).", "HSE06 levels in VASP, 4 runs (100 atoms): 123 to 175 s each on 16 vCPUs (AMD EPYC, Intel Xeon).", "r²SCAN optical spectrum in VASP, 4 runs (100 atoms): 624 to 995 s each on 16 vCPUs (AMD EPYC)."]}